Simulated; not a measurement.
{"formula": "CaSn2O4", "space_group": "Imma", "property": "elastic stiffness", "method": {"name": "r²SCAN, from the stresses under strains of about 1% with the atoms relaxed, at 0 K", "program": "dft", "known_error": "In our tests of r²SCAN on semiconductors and insulators without moments, the bulk modulus was typically 6% from the measured one (167 crystals), and the shear modulus 4%, mostly too high (57)."}, "notes": ["The constants are the independent ones, in Voigt's notation, with x along a and y in the plane of a and b.", "The first three moduli are a polycrystal's, as Hill's means of Reuss's and Voigt's bounds, and they give the sound speeds and the Debye temperature. The hydrostatic bulk modulus is a single crystal's, in the limit of zero pressure. The minimum conductivity is Cahill's estimate of what vibrations alone would carry in the same solid fully disordered, at high temperature, and isn't the crystal's.", "An elastically stable crystal can still have unstable vibrations.", "The values leave out spin–orbit coupling.", "The remaining notes are on the crystal's structure and ground state.", "The gap in r²SCAN is typically 20 to 30% too narrow, by our tests."], "caution": "Some of these results are doubtful; see the notes after them.", "structure": {"cell": {"a": 6.241, "b": 7.549, "c": 9.138}, "sites": [["Ca", "4a", 0, 0, 0], ["Sn", "4c", 0.25, 0.25, 0.25], ["Sn", "4e", 0, 0.25, 0.6297], ["O", "8h", 0, 0.0687, 0.2475], ["O", "8i", 0.2452, 0.25, 0.0195]], "relaxed_in": "r²SCAN", "starting_structure": "a calculated one from the Alexandria database"}, "values": {"bulk_modulus_GPa": 76.9, "shear_modulus_GPa": 19.1, "young_modulus_GPa": 52.9, "poisson_ratio": 0.39, "elastically_stable": true, "elastic_constants_GPa": {"C11": 206, "C12": 50.0, "C13": 38.0, "C22": 122, "C23": 49.7, "C33": 109, "C44": 1.4, "C55": 35.6, "C66": 24.6}, "density_g_per_cm3": 5.27, "hydrostatic_bulk_modulus_GPa": 74.7, "bulk_modulus_bounds_GPa": [74.7, 79.1], "shear_modulus_bounds_GPa": [5.9, 32.3], "universal_anisotropy_index": 22, "bulk_over_shear_modulus": 4.03, "young_moduli_along_x_y_z_GPa": [182, 93.7, 86.6], "linear_compressibilities_along_x_y_z_per_TPa": [2.59, 4.61, 6.2], "longitudinal_sound_speed_km_per_s": 4.41, "transverse_sound_speed_km_per_s": 1.9, "mean_sound_speed_km_per_s": 2.15, "debye_temperature_K": 257, "minimum_lattice_thermal_conductivity_W_per_m_K": 0.74}, "ground_state": {"method": "r²SCAN", "program": "dft", "energy_above_hull_meV_per_atom": 119, "magnetic_order": "none"}, "notes_on_the_results": {"notes": ["The crystal is so anisotropic that its polycrystal's shear modulus, and what follows from that, is only a rough guide. The stiffness against the strain ε₄ is so near zero that a small error could make the crystal unstable.", "With so soft a strain, the shear modulus, and all that follows from that, is rough.", "The remaining notes are on the crystal's structure and ground state.", "Learned potentials relaxed some other structures of this formula and put them higher, and DFT didn't calculate them, so one may still be lower."]}, "run_times": {"this_property": ["r²SCAN relaxation in a fixed cell for the elastic constants, 7 runs (14 atoms, 96 k-points): from 5 s (1 step) to 15 s (5 steps) on 16 vCPUs (AMD EPYC), summing to 83 s."]}}